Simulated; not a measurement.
{"formula": "Ba5SrAg2", "space_group": "Immm", "property": "relaxed structure and formation energy", "method": {"name": "r²SCAN", "program": "dft", "known_error": "On alloys and other crystals with few anions or none in our tests, it missed measured formation enthalpies by 0.05 eV per atom and volumes by 1.5% on average. Its competing phases and elements may have used any of our builds. Put on one zero, their energies agreed within 0.13 meV per atom in nine of ten, but about one magnetic run in fifty ended in another state."}, "notes": ["A learned potential took the relaxation's first steps, and DFT finished it. No distortion of lower symmetry was looked for, except any that an order of spins or orbitals brings, so the crystal may be unstable against one.", "The hull is built from a list of measured and predicted phases of these elements, in the same method. Most of those were relaxed by a learned potential and then loosely by DFT, which in a few left the potential's cell as it was.", "In our tests the cohesive energies of 22 transition metals missed by 0.4 eV per atom on average, and a compound carries its elements' errors in proportion.", "The states at the Fermi level are averaged over about 0.1 eV.", "A label such as Ba1 counts that element's sites, in the structure's order.", "The formation energy is relative to bcc Ba, fcc Sr (ferromagnetic in r²SCAN, unlike the real metal; the moments lower that metal by about 8 meV per Sr atom) and fcc Ag.", "Our list of phases has no other structure of this formula, so none was compared.", "r²SCAN can give a metal moments that are too large, or that the real one lacks, and can choose the wrong order."], "caution": "Some of these results are doubtful; see the notes after them.", "structure": {"cell": {"a": 5.036, "b": 8.958, "c": 18.247}, "sites": [["Ba", "2a", 0, 0, 0], ["Ba", "8l", 0, 0.2487, 0.3417], ["Sr", "2d", 0.5, 0, 0.5], ["Ag", "4i", 0, 0, 0.1923]], "relaxed_in": "r²SCAN", "before_relaxation": {"source": "a calculated one from the Alexandria database", "space_group": "Immm", "cell": {"a": 4.941, "b": 9.068, "c": 18.335}, "sites": [["Ba", "2a", 0, 0, 0], ["Ba", "8l", 0, 0.2486, 0.3445], ["Sr", "2d", 0.5, 0, 0.5], ["Ag", "4i", 0, 0, 0.1955]]}}, "values": {"formation_energy_eV_per_atom": -0.095, "energy_above_hull_meV_per_atom": 52, "cohesive_energy_eV_per_atom": 2.31, "band_gap_eV": 0.0, "states_at_fermi_level_per_eV_per_atom": 0.88, "unenhanced_sommerfeld_coefficient_mJ_per_K2_per_mol_of_atoms": 2.08, "density_g_per_cm3": 3.99, "volume_Å3_per_atom": 51.45, "magnetic_order": "ferromagnetic", "kind_of_order_is_decided_in_this_method": false, "net_moment_μB_per_formula_unit": 0.02, "dimensions_of_bonding": 3, "is_polar": false, "nearest_neighbours_Å": {"Ba–Ag": 3.43, "Ba–Sr": 4.43}, "neighbours": {"Ba1": "2 Ag at 3.51 Å (180° apart), 8 Ba at 4.44 Å and 2 Sr at 4.48 Å", "Ba2": "3 Ag (2 at 3.43 and 1 at 3.52 Å), 6 Ba at 4.19 to 4.50 Å and 2 Sr at 4.43 Å", "Sr": "10 Ba (8 at 4.43 and 2 at 4.48 Å)", "Ag": "7 Ba (4 at 3.43, 1 at 3.51 and 2 at 3.52 Å)"}, "lowest_mixture_of_other_formulas": [{"formula": "Ba13Sr2", "space_group": "P-1", "share_of_atoms": 0.48, "formation_energy_eV_per_atom": -0.022, "structure_is_from": "Alexandria"}, {"formula": "BaAg", "space_group": "Pnma", "share_of_atoms": 0.337, "formation_energy_eV_per_atom": -0.267, "structure_is_from": "the Materials Project"}, {"formula": "Ba2Sr3Ag4", "space_group": "P2_1/c", "share_of_atoms": 0.183, "formation_energy_eV_per_atom": -0.25, "structure_is_from": "Alexandria"}], "energy_above_that_mixture_meV_per_atom": 52}, "notes_on_the_results": {"notes": ["The magnetic order is undecided, since no order with opposed spins was tried."]}, "run_times": {"relaxation_and_ground_state": ["The learned potential PET-MAD, first guess at the structure, which DFT may not use (8 atoms): 12 s on 4 vCPUs (Intel Xeon).", "r²SCAN single point, 4 runs (8 atoms): from 13 s (80 k-points, light settings) to 65 s (80 k-points, spin-polarised, light settings) on 4 vCPUs, summing to 2.8 min.", "r²SCAN relaxation, 5 runs (8 atoms, 6 steps): from 25 s (240 k-points) to 2.0 min (240 k-points, spin-polarised) on 16 vCPUs (AMD EPYC), summing to 6.1 min.", "r²SCAN single point with band energies (8 atoms, 240 k-points, bands at 100 k-points, spin-polarised): 72 s on 16 vCPUs (Intel Xeon).", "Together these used 2.1 vCPU-hours."]}}